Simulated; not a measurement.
{"subject": "A step of wet etching: the B–O bond of B(OH)F–OSi(OH)₃, attacked in water by OH⁻, with 3 further water molecules", "context": "The cluster is a free molecule that stands for one site of borosilicate glass, with no lattice to hold it. The etchant is met in TMAH, KOH and ammonia baths. Clusters and etchants are crossed systematically, so this needn't be a workable etch, and one step's rate isn't a film's etch rate.", "cluster_smiles": "O[Si](O)(O)[O:2][B:1](O)F", "etchant_smiles": "[OH-:3]", "numbered_atoms": "1 is the centre, 2 leaves it, and 3 or an atom like it attacks. Protons on N, O, S and halogens are free to move, so the names are of the starting forms.", "total_charge": -1, "method": {"search": "A learned potential (OrbMol-v2), with a correction for the solvent that we fitted to DFT, searched at random for the complexes, intermediates and saddles, with protons passing directly or by way of the other molecules. It kept only paths on which the named etchant breaks the named bond, though a water may bind the centre too, and which leave the cluster's other bonds whole. So an attack by another of the molecules, on another bond or on a capping group may be faster. Most of that search ran on a quicker network that we taught to copy the potential, which then refined the lowest. All structures are closed shells, so no path by way of radicals, or of the solid's own electrons and holes, was searched.", "structures_and_vibrations": "B3LYP-D4 in PySCF, in a C-PCM continuum of water with SMD's radii (but at least 2 Å for metals), then converged the lowest candidates, followed each saddle downhill to both its ends by relaxations in short steps, and gave the vibrations, by differences of its forces. Its basis is def2-SVP on H to F, and def2-TZVP on heavier atoms without the main groups' f functions, with diffuse functions on N, chalcogens and halogens. Every structure, vibration and energy here is from DFT or beyond. ", "energies": "Final energies are single points by PySCF, in the def2-TZVPD basis with density fitting, in SMD's continuum of water at 25 °C, with SMD18's radii for Br and I and at least 2 Å for each metal. Elements past Kr have def2's scalar-relativistic core potentials, and there is no other relativity, no spin–orbit coupling and no counterpoise correction. The second continuum is C-PCM, with 1.2 times the van der Waals radii (1.32 Å for H, and at least 2.4 Å for metals) and no surface tensions. The values in a vacuum are on the same structures. There most ions with two or more negative charges don't bind their last electrons, which only the basis holds in. CCSD(T) is a composite estimate of its basis limit in a vacuum, with ωB97M-V's solvation energy added: Hartree–Fock in quadruple zeta, MP2's correlation extrapolated from triple and quadruple zeta (both by PySCF), and Psi4's DLPNO-CCSD(T) less its local MP2 in triple zeta, with its normal cut-offs, but for a tight one on pairs and looser ones on triples. The bases are jun-cc-pV(n+d)Z for H, B to F and Al to Cl, cc-pwCVnZ for the d block, and aug-cc-pwCVnZ less its highest diffuse shell for the heavier p block, with core potentials from Cu on. The d block's outer cores and the heavier p block's d shells are correlated, and other cores are frozen. On 14 small reactions of ours, the local approximation was 0.014 eV (0.6% of their mean size) from canonical CCSD(T) on average, and at most 0.04 eV (3%), and bound every complex a little too weakly.", "charges_and_bond_orders": "Charges, Wiberg's bond orders (both in intrinsic atomic orbitals) and frontier levels are ωB97M-V's in SMD. Atoms are numbered by their lines in that point's own structure, and angles are in degrees.", "free_energies": "A free energy adds to each method's energy the zero-point and thermal terms of a rigid rotor and harmonic oscillator, with Grimme's free-rotor entropy for soft modes, at 1 mol/L. Each state is the lowest arrangement that was found for it, with no symmetry number or entropy of conformers, so values are for one bond. Changes of conformer and of hydrogen bonds, the moves of protons away from an intermediate's centre or within the reactants' and products' complexes, and a metal's uptake of water are all taken to be fast.", "barriers_and_rates": "The barrier is the largest rise in free energy along the path, from the separate reactants, their complex, or any intermediate that is reached before that rise's top. B3LYP-D4, with estimated thermal terms, judges which minima off the path are so reached. But where such a minimum seemed deep enough to raise the barrier, and its way in lay within about 30 kJ/mol of that top, ωB97M-V at 25 °C settles it for all methods. Every method's barrier is along the path that is lowest by ωB97M-V, which needn't be its own lowest. Rates are Eyring's, with no tunnelling or recrossing. The continuum is that of pure water at 25 °C at every temperature, which is a rough stand-in for a hot or concentrated bath, and its own entropy is counted in the energy. Bringing molecules together costs a gas's entropy here, so a barrier from the separate reactants probably grows too fast with temperature, by roughly 15 kJ/mol in 100 K, and these rates give no reliable activation energy."}, "known_errors": "These calculations missed their check against measurements, in every method. On 31 measured rates of molecules in water, ωB97M-V's barriers are 13 kJ/mol (17%) off on average, which is over a hundredfold in rate. It orders 49 of 53 clearly different pairs of molecules' rates rightly, but its differences are about as far off as the measured ones are large. Against 19 etch rates of Si, Ge and their compounds, each taken as one site's barrier, it's 27 kJ/mol (30%) off, and orders only 16 of 21 clear pairs rightly, so it doesn't predict selectivities. Its 22 activation energies are 30 kJ/mol (51%) too low on average. No molecule tested an oxidation, fluoride's attack on Si, or any bond of Si or Ge but Si–O, and nothing tested HfO₂, ZrO₂, a low-k film or any III–V compound but AlN. For four reactions of fluoroborates, ωB97M-V's barriers are 16 kJ/mol (17%) off on average. Water's own path also runs in such a bath, so a barrier above water's doesn't mean that this etchant slows the step. In our own tests, three new searches in place of the one, with an earlier and less thorough way of following them up, moved 102 barriers by 4 kJ/mol (6%) on average, 13 of them by over 10, and by at most 26. Converging and vibrating the structures again in a triple-zeta basis on every atom moved 21 smaller cases' barriers by 1.2 kJ/mol (1.4%) on average, and by at most 4. The forces leave out the grid's response. Adding it, on a finer grid, moved 34 structures' free energies by 0.3 kJ/mol on average (0.4% of a typical barrier), and by at most 3.", "separate_reactants": {"about": "The zero of every level is the cluster alone at 1 mol/L, and the etchant together with its waters at 1 mol/L, each in the continuum.", "cluster": {"centre": "B2", "centre's_charge": 1.08, "centre's_neighbours": [{"atoms": "B2–O4", "group": "O(Si), which leaves", "length_ang": 1.362, "bond_order": 0.97, "charge": -0.88, "hydrogen_bonds_accepted": 0}, {"atoms": "B2–O1", "group": "OH", "length_ang": 1.352, "bond_order": 1.04, "charge": -0.75, "hydrogen_bonds_accepted": 0, "angle_from_the_leaving_atom": 126}, {"atoms": "B2–F3", "group": "F", "length_ang": 1.349, "bond_order": 0.84, "charge": -0.45, "hydrogen_bonds_accepted": 0, "angle_from_the_leaving_atom": 117}], "highest_filled_eV": -11.726, "lowest_empty_eV": 0.464}, "etchant_with_its_waters": {"molecules": "OH⁻ + 3 H₂O", "highest_filled_eV": -9.85}}, "mechanism": "associative: the centre takes a new group, and the bond breaks afterwards", "lowest_path_found": [{"point": "the reactants' complex", "molecules": "BSiH₃O₅F⁻ + 4 H₂O", "free_energy_at_25_C_kJ_per_mol": {"ωB97M-V": -31.1, "PBE0-D3(BJ)": -35.4, "r²SCAN-D4": -37.6, "LC-ωPBE-D3(BJ)": -27.3, "CCSD(T)": -31.5, "ωB97M-V in C-PCM": -38.7}, "energy_without_thermal_terms_by_ωB97M-V_kJ_per_mol": -106.6, "centre": "B6", "centre's_charge": 1.05, "centre's_neighbours": [{"atoms": "B6–O5", "group": "O(Si), which leaves", "length_ang": 1.357, "bond_order": 1.02, "charge": -0.89, "hydrogen_bonds_accepted": 0}, {"atoms": "B6–O7", "group": "OH", "length_ang": 1.356, "bond_order": 1.04, "charge": -0.78, "hydrogen_bonds_accepted": 0, "angle_from_the_leaving_atom": 125}, {"atoms": "B6–F8", "group": "F", "length_ang": 1.358, "bond_order": 0.82, "charge": -0.46, "hydrogen_bonds_accepted": 0, "angle_from_the_leaving_atom": 118}], "imaginary_modes_counted_as_real_per_cm": ["12i"]}, {"point": "saddle 1", "what": "Between the two ends of its descents, B6–O11 forms and H21 moves from O11 to O3.", "unstable_mode_per_cm": "235i", "that_mode_mostly_changes": ["B6–O11"], "free_energy_at_25_C_kJ_per_mol": {"ωB97M-V": -13.9, "PBE0-D3(BJ)": -11.2, "r²SCAN-D4": -17.2, "LC-ωPBE-D3(BJ)": -7.6, "CCSD(T)": -10.3, "ωB97M-V in C-PCM": -18.6}, "energy_without_thermal_terms_by_ωB97M-V_kJ_per_mol": -90.0, "centre": "B6", "centre's_charge": 0.99, "centre's_neighbours": [{"atoms": "B6–O5", "group": "O(Si), which leaves", "length_ang": 1.385, "bond_order": 0.93, "charge": -0.9, "hydrogen_bonds_accepted": 0}, {"atoms": "B6–O7", "group": "OH", "length_ang": 1.378, "bond_order": 0.98, "charge": -0.79, "hydrogen_bonds_accepted": 0, "angle_from_the_leaving_atom": 124}, {"atoms": "B6–F8", "group": "F", "length_ang": 1.38, "bond_order": 0.78, "charge": -0.48, "hydrogen_bonds_accepted": 0, "angle_from_the_leaving_atom": 115}, {"atoms": "B6–O11", "group": "OH₂", "length_ang": 2.037, "bond_order": 0.26, "charge": -0.72, "hydrogen_bonds_accepted": 0, "angle_from_the_leaving_atom": 98}]}, {"point": "intermediate 1", "what": "an adduct", "molecules": "BSiH₅O₆F⁻ + 3 H₂O", "free_energy_at_25_C_kJ_per_mol": {"ωB97M-V": -71.4, "PBE0-D3(BJ)": -66.6, "r²SCAN-D4": -69.8, "LC-ωPBE-D3(BJ)": -68.0, "CCSD(T)": -68.9, "ωB97M-V in C-PCM": -76.7}, "energy_without_thermal_terms_by_ωB97M-V_kJ_per_mol": -155.6, "centre": "B6", "centre's_charge": 0.94, "centre's_neighbours": [{"atoms": "B6–O5", "group": "O(Si), which leaves", "length_ang": 1.459, "bond_order": 0.78, "charge": -0.93, "hydrogen_bonds_accepted": 0}, {"atoms": "B6–O7", "group": "OH", "length_ang": 1.472, "bond_order": 0.77, "charge": -0.78, "hydrogen_bonds_accepted": 1, "angle_from_the_leaving_atom": 108}, {"atoms": "B6–F8", "group": "F", "length_ang": 1.443, "bond_order": 0.68, "charge": -0.54, "hydrogen_bonds_accepted": 0, "angle_from_the_leaving_atom": 108}, {"atoms": "B6–O9", "group": "OH", "length_ang": 1.475, "bond_order": 0.76, "charge": -0.79, "hydrogen_bonds_accepted": 1, "angle_from_the_leaving_atom": 114}]}, {"point": "saddle 2", "what": "Between the two ends of its descents, B6–O5 breaks.", "unstable_mode_per_cm": "131i", "that_mode_mostly_changes": ["O5–B6"], "free_energy_at_25_C_kJ_per_mol": {"ωB97M-V": -7.5, "PBE0-D3(BJ)": -1.8, "r²SCAN-D4": -10.8, "LC-ωPBE-D3(BJ)": 1.0, "CCSD(T)": -1.7, "ωB97M-V in C-PCM": -11.7}, "energy_without_thermal_terms_by_ωB97M-V_kJ_per_mol": -84.5, "centre": "B6", "centre's_charge": 0.98, "centre's_neighbours": [{"atoms": "B6–O5", "group": "O(Si), which leaves", "length_ang": 2.285, "bond_order": 0.17, "charge": -1.03, "hydrogen_bonds_accepted": 2}, {"atoms": "B6–O7", "group": "OH", "length_ang": 1.371, "bond_order": 0.99, "charge": -0.77, "hydrogen_bonds_accepted": 0, "angle_from_the_leaving_atom": 95}, {"atoms": "B6–F8", "group": "F", "length_ang": 1.374, "bond_order": 0.79, "charge": -0.47, "hydrogen_bonds_accepted": 0, "angle_from_the_leaving_atom": 92}, {"atoms": "B6–O9", "group": "OH", "length_ang": 1.368, "bond_order": 0.99, "charge": -0.76, "hydrogen_bonds_accepted": 1, "angle_from_the_leaving_atom": 101}]}, {"point": "the products' complex", "molecules": "SiH₄O₄ + BH₃O₃F⁻ + 2 H₂O", "free_energy_at_25_C_kJ_per_mol": {"ωB97M-V": -61.0, "PBE0-D3(BJ)": -57.6, "r²SCAN-D4": -60.3, "LC-ωPBE-D3(BJ)": -58.2, "CCSD(T)": -58.3, "ωB97M-V in C-PCM": -66.8}, "energy_without_thermal_terms_by_ωB97M-V_kJ_per_mol": -144.9, "centre": "B6", "centre's_charge": 0.94, "centre's_neighbours": [{"atoms": "B6–O5", "group": "OH(Si), which leaves", "length_ang": 3.501, "bond_order": 0, "charge": -0.95, "hydrogen_bonds_accepted": 0}, {"atoms": "B6–O7", "group": "OH", "length_ang": 1.466, "bond_order": 0.78, "charge": -0.78, "hydrogen_bonds_accepted": 1}, {"atoms": "B6–F8", "group": "F", "length_ang": 1.451, "bond_order": 0.69, "charge": -0.54, "hydrogen_bonds_accepted": 0}, {"atoms": "B6–O10", "group": "OH", "length_ang": 1.482, "bond_order": 0.73, "charge": -0.75, "hydrogen_bonds_accepted": 2}, {"atoms": "B6–O11", "group": "OH", "length_ang": 1.453, "bond_order": 0.8, "charge": -0.79, "hydrogen_bonds_accepted": 1}]}], "barrier": {"at_25_C_kJ_per_mol": {"ωB97M-V": 63.9, "PBE0-D3(BJ)": 64.9, "r²SCAN-D4": 59.1, "LC-ωPBE-D3(BJ)": 69.0, "CCSD(T)": 67.2, "ωB97M-V in C-PCM": 65.0}, "range_over_the_methods_kJ_per_mol": 9.9, "that_range_as_percent_of_ωB97M-V's_barrier": 15, "by_ωB97M-V_it_runs": "from intermediate 1 to saddle 2", "its_parts_by_ωB97M-V_kJ_per_mol": {"energy_in_a_vacuum": 27.8, "the_continuum": 43.3, "zero_point_energy": -6.4, "thermal_enthalpy": 1.4, "minus_T_times_entropy": -2.2}, "the_same_rise_by_the_structures'_B3LYP-D4_kJ_per_mol": 63.5}, "rates": [{"celsius": 25, "barrier_by_ωB97M-V_kJ_per_mol": 63.9, "log10_of_the_rate_per_second_with_1_mol_per_L_of_etchant": {"ωB97M-V": 1.6, "PBE0-D3(BJ)": 1.4, "r²SCAN-D4": 2.4, "LC-ωPBE-D3(BJ)": 0.7, "CCSD(T)": 1.0, "ωB97M-V in C-PCM": 1.4}, "log10_of_the_dilute_rate_constant_from_the_separate_reactants_by_ωB97M-V_L_per_mol_s": "so high that the reactants' meeting would limit it"}, {"celsius": 80, "barrier_by_ωB97M-V_kJ_per_mol": 63.7, "log10_of_the_rate_per_second_with_1_mol_per_L_of_etchant": {"ωB97M-V": 3.4, "PBE0-D3(BJ)": 3.3, "r²SCAN-D4": 4.2, "LC-ωPBE-D3(BJ)": 2.7, "CCSD(T)": 3.0, "ωB97M-V in C-PCM": 3.3}}], "another_path": {"mechanism": "associative: the centre takes a new group, and the bond breaks afterwards", "points": ["the reactants' complex", "saddle 1", "intermediate 1", {"point": "saddle 3", "what": "Between the two ends of its descents, H18 moves from O10 to O5.", "unstable_mode_per_cm": "597i", "that_mode_mostly_changes": ["O10–H18", "O5–H18"], "free_energy_at_25_C_kJ_per_mol": {"ωB97M-V": 0.5, "PBE0-D3(BJ)": -1.6, "r²SCAN-D4": -8.7, "LC-ωPBE-D3(BJ)": 0.9, "CCSD(T)": 7.8, "ωB97M-V in C-PCM": 2.1}, "energy_without_thermal_terms_by_ωB97M-V_kJ_per_mol": -78.8, "centre": "B6", "centre's_charge": 0.94, "centre's_neighbours": [{"atoms": "B6–O5", "group": "OH(Si), which leaves", "length_ang": 1.525, "bond_order": 0.65, "charge": -0.82, "hydrogen_bonds_accepted": 0}, {"atoms": "B6–O7", "group": "OH", "length_ang": 1.459, "bond_order": 0.78, "charge": -0.76, "hydrogen_bonds_accepted": 2, "angle_from_the_leaving_atom": 106}, {"atoms": "B6–F8", "group": "F", "length_ang": 1.428, "bond_order": 0.71, "charge": -0.52, "hydrogen_bonds_accepted": 0, "angle_from_the_leaving_atom": 105}, {"atoms": "B6–O11", "group": "OH", "length_ang": 1.443, "bond_order": 0.84, "charge": -0.79, "hydrogen_bonds_accepted": 1, "angle_from_the_leaving_atom": 111}], "other_changing_bonds": [{"atoms": "O5–H18", "length_ang": 1.18, "bond_order": 0.43}, {"atoms": "O10–H18", "length_ang": 1.245, "bond_order": 0.39}]}, {"point": "intermediate 2", "what": "an adduct", "molecules": "BSiH₅O₆F⁻ + 3 H₂O", "free_energy_at_25_C_kJ_per_mol": {"ωB97M-V": -2.6, "PBE0-D3(BJ)": -1.7, "r²SCAN-D4": -6.5, "LC-ωPBE-D3(BJ)": -0.4, "CCSD(T)": 2.6, "ωB97M-V in C-PCM": -3.7}, "energy_without_thermal_terms_by_ωB97M-V_kJ_per_mol": -85.7, "centre": "B6", "centre's_charge": 0.96, "centre's_neighbours": [{"atoms": "B6–O5", "group": "OH(Si), which leaves", "length_ang": 1.597, "bond_order": 0.55, "charge": -0.77, "hydrogen_bonds_accepted": 0}, {"atoms": "B6–O7", "group": "OH", "length_ang": 1.447, "bond_order": 0.81, "charge": -0.78, "hydrogen_bonds_accepted": 1, "angle_from_the_leaving_atom": 105}, {"atoms": "B6–F8", "group": "F", "length_ang": 1.419, "bond_order": 0.71, "charge": -0.52, "hydrogen_bonds_accepted": 0, "angle_from_the_leaving_atom": 103}, {"atoms": "B6–O11", "group": "OH", "length_ang": 1.418, "bond_order": 0.89, "charge": -0.83, "hydrogen_bonds_accepted": 0, "angle_from_the_leaving_atom": 110}]}, {"point": "saddle 4", "what": "Between the two ends of its descents, B6–O5 breaks.", "unstable_mode_per_cm": "224i", "that_mode_mostly_changes": ["O5–B6"], "free_energy_at_25_C_kJ_per_mol": {"ωB97M-V": 2.1, "PBE0-D3(BJ)": 5.5, "r²SCAN-D4": -1.5, "LC-ωPBE-D3(BJ)": 8.9, "CCSD(T)": 7.9, "ωB97M-V in C-PCM": 1.0}, "energy_without_thermal_terms_by_ωB97M-V_kJ_per_mol": -79.1, "centre": "B6", "centre's_charge": 0.99, "centre's_neighbours": [{"atoms": "B6–O5", "group": "OH(Si), which leaves", "length_ang": 1.965, "bond_order": 0.29, "charge": -0.84, "hydrogen_bonds_accepted": 0}, {"atoms": "B6–O7", "group": "OH", "length_ang": 1.387, "bond_order": 0.94, "charge": -0.78, "hydrogen_bonds_accepted": 1, "angle_from_the_leaving_atom": 102}, {"atoms": "B6–F8", "group": "F", "length_ang": 1.378, "bond_order": 0.78, "charge": -0.48, "hydrogen_bonds_accepted": 0, "angle_from_the_leaving_atom": 97}, {"atoms": "B6–O11", "group": "OH", "length_ang": 1.391, "bond_order": 0.94, "charge": -0.77, "hydrogen_bonds_accepted": 0, "angle_from_the_leaving_atom": 101}]}, "the products' complex"], "barrier_at_25_C_kJ_per_mol": {"ωB97M-V": 73.5, "PBE0-D3(BJ)": 72.1, "r²SCAN-D4": 68.3, "LC-ωPBE-D3(BJ)": 76.9, "CCSD(T)": 76.8, "ωB97M-V in C-PCM": 78.8}}, "net_reaction": {"about": "That bond's reaction with the neutral reagent, between separate molecules in the continuum with no explicit water, each at 1 mol/L but for water, which is pure. Against eight measured equilibria, ωB97M-V's net reactions are 28 kJ/mol (109%) too favourable for the four in which HF replaces a borate's OH, and 6 (47%) off on average for the rest.", "smiles": "O + OB(F)O[Si](O)(O)O >> OB(O)F + O[Si](O)(O)O", "free_energy_at_25_C_kJ_per_mol": {"ωB97M-V": -10.8, "PBE0-D3(BJ)": -11.1, "r²SCAN-D4": -11.1, "LC-ωPBE-D3(BJ)": -11.0, "CCSD(T)": -9.3, "ωB97M-V in C-PCM": -7.7}, "energy_without_thermal_terms_by_ωB97M-V_kJ_per_mol": 4.3}, "starts_in_the_search": 9553, "series": ["B–OSi(OH)₃, with OH or F on the centre, in which what changes is the number of F groups on the centre", "B(OH)F–OSi(OH)₃ with each etchant"], "structures_ang": {"the separate cluster": ["O 2.214 0.221 0.915", "B 1.408 1.236 0.529", "F 1.891 2.487 0.670", "O 0.155 1.106 0.010", "Si -0.837 -0.156 -0.343", "O -2.262 -0.012 0.423", "O 0.053 -1.451 0.114", "O -1.266 -0.151 -1.909", "H 1.799 -0.653 0.785", "H -2.289 -0.008 1.391", "H -0.277 -2.356 0.008", "H -0.589 -0.264 -2.593"], "the reactants' complex": ["O -1.274 -2.059 -0.476", "Si -0.086 -0.948 -0.660", "O -0.346 0.479 0.008", "O 0.199 -0.953 -2.273", "O 1.302 -1.584 0.077", "B 2.042 -0.995 1.051", "O 1.777 0.218 1.595", "F 3.128 -1.665 1.516", "O -2.618 -1.907 1.889", "O -2.209 0.780 1.843", "O 0.482 2.653 -1.233", "O 1.734 1.134 -3.113", "H -1.773 -2.060 0.381", "H 0.153 1.847 -0.728", "H 0.796 -0.241 -2.619", "H 0.956 0.568 1.143", "H -3.563 -2.098 1.790", "H 1.378 1.781 -2.450", "H -1.484 0.700 1.148", "H -1.768 1.127 2.632", "H 1.064 3.120 -0.615", "H 2.669 1.022 -2.882", "H -2.558 -0.919 1.974"], "saddle 1": ["O -0.122 -1.949 -1.001", "Si 0.702 -0.521 -1.105", "O -0.182 0.786 -0.890", "O 1.404 -0.519 -2.598", "O 1.914 -0.550 0.023", "B 2.050 -0.128 1.336", "O 1.321 -0.641 2.387", "F 3.315 0.290 1.692", "O -1.069 2.305 -2.878", "O -1.094 -1.698 1.590", "O 1.224 1.723 1.122", "O -2.290 0.553 0.692", "H -0.535 -2.096 -0.122", "H 0.667 1.918 1.891", "H 1.939 -1.287 -2.847", "H 0.459 -1.043 2.131", "H -1.672 1.748 -3.391", "H -1.534 0.669 0.040", "H -1.596 -2.274 2.185", "H -1.680 -0.922 1.381", "H 0.589 1.537 0.363", "H -3.075 0.391 0.148", "H -0.734 1.710 -2.147"], "intermediate 1": ["O -1.354 -0.542 0.969", "Si -0.776 -1.119 -0.466", "O -0.278 -2.675 -0.319", "O -2.024 -1.181 -1.521", "O 0.454 -0.201 -0.978", "B 0.772 1.221 -0.904", "O 1.693 1.418 0.227", "F 1.424 1.593 -2.137", "O -0.412 2.094 -0.813", "O 1.016 -0.095 2.319", "O -2.416 1.338 -2.468", "O 1.655 -2.684 1.630", "H -0.650 -0.338 1.626", "H 0.441 -2.801 0.349", "H 1.537 -1.759 1.954", "H 1.864 2.358 0.381", "H -1.702 1.710 -1.883", "H 1.335 0.541 1.617", "H 1.187 0.326 3.174", "H -3.236 1.756 -2.165", "H -2.278 -0.309 -1.919", "H -0.801 2.055 0.072", "H 2.549 -2.706 1.255"], "saddle 2": ["O -2.803 1.008 1.400", "Si -1.984 0.046 0.331", "O -1.840 -1.450 1.039", "O -3.105 -0.020 -0.889", "O -0.554 0.565 -0.131", "B 0.677 -1.110 -1.081", "O 1.731 -0.304 -1.424", "F -0.296 -1.373 -2.016", "O 0.739 -2.001 -0.045", "O 2.368 -1.133 1.910", "O 1.181 1.290 1.691", "O 0.228 1.933 -2.229", "H -2.379 1.168 2.255", "H -0.984 -1.872 0.820", "H -2.814 -0.464 -1.699", "H 1.435 0.446 -1.981", "H 1.407 -1.747 0.647", "H 3.301 -1.075 1.656", "H 2.028 -0.199 1.872", "H 0.509 1.043 0.978", "H 1.738 1.974 1.291", "H -0.194 1.482 -1.436", "H -0.391 1.793 -2.960"], "the products' complex": ["O 0.589 0.775 -1.956", "Si 0.104 -0.732 -2.394", "O -0.188 -0.760 -4.002", "O -1.320 -1.123 -1.692", "O 1.268 -1.827 -2.027", "B 0.602 -0.748 1.237", "O 1.382 -1.851 0.667", "F 0.772 -0.730 2.678", "O -2.352 1.168 2.036", "O 1.127 0.525 0.691", "O -0.807 -0.894 0.915", "O -0.235 2.778 1.383", "H -1.669 1.853 1.831", "H 0.532 -0.539 -4.611", "H -3.106 1.384 1.466", "H 1.077 -2.704 1.008", "H 0.841 0.824 -0.997", "H -1.258 -1.071 -0.694", "H 2.074 0.618 0.871", "H 0.195 3.181 2.152", "H -1.362 -0.194 1.325", "H 1.411 -1.924 -1.045", "H 0.322 1.990 1.157"], "saddle 3": ["O -1.836 -2.463 -0.170", "Si -0.813 -1.432 0.627", "O -1.694 -0.185 1.284", "O 0.111 -2.155 1.666", "O 0.070 -0.673 -0.623", "B -0.611 0.132 -1.725", "O -1.207 1.292 -1.072", "F 0.441 0.509 -2.615", "O 2.290 -0.945 2.388", "O 2.106 0.408 0.124", "O -1.622 -0.649 -2.396", "O 0.736 2.710 0.251", "H -2.137 -2.088 -1.020", "H -1.821 0.546 0.647", "H 1.422 -1.435 2.174", "H -1.810 1.768 -1.661", "H 2.108 -0.428 3.187", "H 1.087 -0.178 -0.286", "H 2.284 0.000 1.026", "H 1.747 1.326 0.281", "H -1.226 -1.283 -3.011", "H -0.031 2.282 -0.208", "H 0.407 2.939 1.133"], "intermediate 2": ["O 0.677 -2.775 -0.170", "Si -0.412 -1.561 0.053", "O -1.868 -2.030 -0.539", "O -0.344 -1.020 1.529", "O 0.055 -0.320 -1.055", "B -0.830 0.862 -1.663", "O -2.174 0.332 -1.746", "F -0.275 1.048 -2.956", "O -1.327 1.446 1.755", "O 2.017 0.034 2.123", "O -0.656 2.040 -0.893", "O 2.455 0.442 -0.512", "H 0.703 -3.199 -1.041", "H -2.289 -1.287 -1.036", "H -0.964 0.511 1.729", "H -2.814 0.947 -1.361", "H -0.754 1.922 2.373", "H 1.016 0.008 -0.908", "H 1.128 -0.410 1.966", "H 2.580 -0.649 2.516", "H -0.918 1.909 0.046", "H 2.564 1.389 -0.692", "H 2.429 0.360 0.481"], "saddle 4": ["O 0.582 -2.965 -0.126", "Si -0.365 -1.617 0.001", "O -1.871 -2.049 -0.530", "O -0.282 -1.027 1.467", "O 0.138 -0.501 -1.157", "B -1.004 1.009 -1.683", "O -2.171 0.747 -0.980", "F -1.073 0.721 -3.029", "O 1.951 0.231 2.051", "O 2.612 0.381 -0.580", "O -0.168 2.082 -1.390", "O -1.764 1.147 1.682", "H 0.616 -3.404 -0.989", "H -2.401 -1.266 -0.773", "H 1.100 -0.284 1.874", "H -2.118 1.026 -0.031", "H 2.513 -0.368 2.565", "H 1.062 -0.145 -1.021", "H 2.708 1.310 -0.836", "H 2.488 0.393 0.406", "H -0.214 2.354 -0.462", "H -1.169 0.332 1.675", "H -1.173 1.893 1.867"]}, "run_times": ["search by a learned potential (OrbMol-v2) plus a model of solvation, 3 runs (11 to 23 atoms): 67 to 1,210 s each on 16 vCPUs (AMD EPYC, Intel Xeon).", "convergence of saddles, with the descents to their ends, by B3LYP-D4 in C-PCM water, in PySCF, 4 runs (23 atoms): 432 to 637 s each on 8 vCPUs (AMD EPYC).", "relaxation of the lowest candidates by B3LYP-D4 in C-PCM water, in PySCF, 4 runs (23 atoms): 332 to 384 s each on 8 vCPUs (AMD EPYC).", "vibrations by B3LYP-D4 in C-PCM water, in PySCF, 8 runs (23 atoms): 461 to 717 s each on 16 vCPUs (AMD EPYC, Intel Xeon).", "relaxation of the lowest candidates by B3LYP-D4 in C-PCM water, in PySCF, 5 runs (3 to 12 atoms): 17 to 188 s each on 4 vCPUs (AMD EPYC).", "vibrations by B3LYP-D4 in C-PCM water, in PySCF, 5 runs (3 to 12 atoms): 7 to 260 s each on 4 vCPUs (AMD EPYC).", "search by a learned potential (OrbMol-v2) plus a model of solvation, 3 runs (3 to 9 atoms): 10 to 208 s each on 4 vCPUs (AMD EPYC).", "def2-TZVPD single points in PySCF, in four functionals in SMD water, and in ωB97M-V also in C-PCM and a vacuum, 13 runs (3 to 23 atoms): 18 to 861 s each on 4 vCPUs (AMD EPYC, Intel Xeon)."]}